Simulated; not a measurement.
{"formula": "Ti3Ni2Pd2P4", "space_group": "Pm", "property": "Bader charges", "method": {"name": "r²SCAN, with Bader's analysis of the density", "program": "our DFT code", "known_error": "In our tests on over 100 crystals, our DFT code's and VASP's mean charges of an element differed by 0.01 e in the median, and by about 0.3 e at most, in perchlorates, where our DFT code's match a calculation with all the electrons."}, "notes": ["Sites are numbered by element in the order of the structure's list, and are given only where an element's atoms differ by 0.05 e or more.", "A Bader charge is not an oxidation state: in a salt it's usually smaller, and in an alloy it also counts how the atoms share the space.", "Our own script averages the atoms' charges, and gives any maximum of the density on a bond between two like atoms of a non-metal or metalloid to those atoms.", "Electrons between the atoms, as in an electride, count as an atom's unless the density has a maximum there."], "structure": {"cell": {"a": 6.185, "b": 3.621, "c": 6.987, "beta": 90.23}, "sites": [["Ti", "1a", 0, 0, 0], ["Ti", "1a", 0.5001, 0, 0.1471], ["Ti", "1b", 0.0606, 0.5, 0.6273], ["Ni", "1a", 0.8974, 0, 0.3712], ["Ni", "1b", 0.156, 0.5, 0.2565], ["Pd", "1a", 0.3874, 0, 0.7401], ["Pd", "1b", 0.6852, 0.5, 0.8777], ["P", "1a", 0.2696, 0, 0.4215], ["P", "1a", 0.7893, 0, 0.6749], ["P", "1b", 0.2793, 0.5, 0.9545], ["P", "1b", 0.7844, 0.5, 0.2131]], "relaxed_in": "r²SCAN", "starting_structure": "a calculated one from the Open Quantum Materials Database"}, "values": {"mean_charges_e": {"Ti": 1.52, "Ni": -0.09, "Pd": -0.38, "P": -0.9}, "charges_of_unlike_sites_e": {"Ni1": -0.07, "Ni2": -0.12, "Pd1": -0.31, "Pd2": -0.45, "P1": -0.77, "P2": -0.8, "P3": -1.12, "P4": -0.92}, "mean_basin_volumes_Å3": {"Ti": 9.7, "Ni": 11.5, "Pd": 16.7, "P": 17.8}}, "ground_state": {"method": "r²SCAN", "program": "our DFT code", "energy_above_hull_meV_per_atom": 26, "magnetic_order": "none"}, "run_times": {"this_property": ["Our DFT code, r²SCAN single point with Bader charges (11 atoms, 560 k-points): 22 s on 16 vCPUs (AMD EPYC)."]}}